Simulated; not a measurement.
{"formula": "Mg2SnO4", "space_group": "Fd-3m", "property": "effective masses", "method": {"name": "r²SCAN without spin–orbit coupling or phonons, as the bare bands' conductivity masses, averaged over each edge's carriers at 300 K", "program": "The DFT code and BoltzTraP2 26.3.1", "known_error": "In our tests against HSE06 with spin–orbit coupling, r²SCAN's mean masses were 8% off for the electrons of 12 semiconductors and 13% off for the holes of nine, which were mostly too light."}, "notes": ["The distance to the next band is the least at one k-point, among the states within 0.1 eV of the edge.", "The remaining notes are on the crystal's structure and ground state.", "The gap in r²SCAN is typically 20 to 30% too narrow, by our tests."], "caution": "The crystal's structure or ground state is in some doubt; see the notes after the results.", "structure": {"origin_choice": 2, "cell": {"a": 8.572}, "sites": [["Mg", "16c", 0, 0, 0], ["Sn", "8b", 0.375, 0.375, 0.375], ["O", "32e", 0.2424, 0.2424, 0.2424]], "relaxed_in": "r²SCAN", "starting_structure": "a calculated one from the Alexandria database"}, "values": {"electron_mass_mₑ": 0.32, "electron_density_of_states_mass_mₑ": 0.31, "effective_density_of_conduction_states_at_300_K_per_cm3": 4.4e+18, "conduction_bottom_at": "Γ", "distance_to_the_next_conduction_band_eV": 2.06, "hole_mass_mₑ": 2.4, "hole_density_of_states_mass_mₑ": 7.9, "effective_density_of_valence_states_at_300_K_per_cm3": 5.5e+20, "valence_top_at": "Γ", "distance_to_the_next_valence_band_eV": 0.0}, "ground_state": {"method": "r²SCAN", "program": "dft", "energy_above_hull_meV_per_atom": 37, "magnetic_order": "none"}, "notes_on_the_results": {"notes": ["Three bands meet at the valence top.", "The remaining notes are on the crystal's structure and ground state.", "The crystal lies 37 meV per atom above another structure of this formula, one from Alexandria in space group P4_122."]}, "run_times": {"this_property": ["r²SCAN single point with band energies, 4 runs (14 atoms, 4×4×4 k-mesh): from 6 s (bands at 1 k-point) to 15 s (bands at 104 k-points) on 4 vCPUs (AMD EPYC), summing to 37 s.", "r²SCAN single point with band energies, 3 runs (14 atoms, 4×4×4 k-mesh): from 8 s to 11 s (both of those: bands at 320 k-points) on 16 vCPUs (AMD EPYC), summing to 28 s.", "BoltzTraP2, band interpolation and Boltzmann transport (14 atoms, 9 bands, 351 irreducible k-points): 12 s on 4 vCPUs (AMD EPYC).", "Together these used 11 vCPU-minutes."]}}